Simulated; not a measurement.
{"material": "amorphous Ge₂₁S₆₁Te₁₈", "nominal_atomic_percent": {"Ge": 21.0, "S": 61.0, "Te": 18.0}, "how_its_cells_were_made": "A learned potential (a NEP) cooled 6 melts of about 100 atoms (starting temperature 1200 K) at 0.7 K/ps, under 0.3 GPa, and another, PET-MAD, annealed them. VASP, in r²SCAN+rVV10 without spin, then relaxed each glass's atoms and volume at 0 K. The melts were cooled under a load, which was chosen to bring six trial glasses near their measured densities. So fast a quench leaves more disorder than a real glass has, and the composition may really crystallise or unmix.", "cell": "Number 5 of 6. One cell's values scatter about the glass's.", "atoms_in_the_cell": {"Ge": 21, "S": 61, "Te": 18}, "structure": {"method": "A learned potential's quench, last relaxed in r²SCAN+rVV10 by our DFT code.", "cubic_cell_side_angstrom": 14.243, "positions_angstrom": {"Ge": [[4.41, 0.88, 3.77], [4.28, 3.59, 11.53], [8.59, 14.02, 12.62], [10.45, 4.37, 6.97], [3.74, 9.73, 3.09], [1.41, 14.12, 2.39], [3.88, 9.04, 10.52], [12.9, 12.8, 1.02], [3.16, 8.47, 5.64], [11.9, 11.34, 7.95], [12.13, 9.92, 13.69], [13.91, 13.72, 9.62], [2.06, 3.2, 2.91], [6.11, 11.55, 11.89], [0.97, 6.18, 4.6], [4.12, 9.96, 14.08], [8.38, 6.91, 6.09], [9.45, 10.88, 11.57], [5.59, 7.29, 8.06], [3.96, 13.95, 7.13], [2.71, 0.93, 10.37]], "S": [[12.7, 5.44, 12.14], [4.07, 4.69, 13.52], [10.35, 12.67, 12.51], [5.21, 5.29, 7.22], [13.34, 5.03, 4.87], [7.77, 7.83, 8.02], [3.68, 1.58, 12.26], [10.31, 9.86, 8.49], [10.56, 6.48, 6.21], [12.75, 1.2, 10.47], [2.57, 10.47, 4.81], [0.58, 7.42, 2.81], [0.92, 4.14, 1.23], [7.72, 0.15, 0.38], [6.34, 3.85, 10.78], [9.42, 1.69, 11.83], [4.14, 7.64, 3.81], [13.34, 8.07, 14.0], [8.83, 6.89, 1.05], [3.1, 4.05, 9.64], [10.96, 10.1, 1.38], [4.67, 9.11, 7.15], [1.49, 2.77, 9.8], [9.7, 3.02, 5.27], [1.21, 0.56, 0.28], [6.57, 0.28, 3.65], [2.45, 9.97, 1.29], [5.09, 10.86, 10.03], [0.84, 1.54, 3.78], [13.53, 11.62, 13.46], [8.19, 8.24, 4.31], [5.67, 12.61, 6.57], [4.6, 12.04, 13.45], [5.73, 10.56, 2.48], [5.84, 9.09, 1.02], [4.11, 2.54, 2.31], [10.96, 13.24, 7.25], [0.05, 12.4, 2.74], [6.98, 13.47, 11.16], [10.82, 12.16, 1.6], [3.41, 13.31, 2.92], [8.93, 11.08, 9.39], [13.17, 10.07, 6.65], [2.02, 9.12, 9.22], [10.4, 6.44, 14.09], [12.26, 3.74, 8.08], [2.58, 4.63, 4.55], [1.48, 13.42, 10.91], [4.5, 0.59, 9.1], [12.9, 11.75, 9.9], [5.05, 7.15, 10.2], [3.21, 8.59, 12.6], [2.14, 12.66, 7.12], [12.04, 7.12, 1.03], [11.19, 4.43, 11.25], [3.82, 1.53, 5.82], [1.49, 7.28, 6.48], [10.99, 9.3, 11.86], [5.83, 5.77, 13.62], [7.66, 10.19, 12.74], [8.9, 4.33, 8.58]], "Te": [[9.28, 5.27, 2.91], [0.4, 5.87, 10.74], [0.05, 8.67, 10.49], [0.05, 3.79, 6.72], [9.71, 6.02, 10.06], [10.15, 3.47, 0.93], [7.41, 4.06, 12.95], [10.45, 0.97, 9.77], [6.7, 5.09, 5.27], [9.33, 10.32, 4.77], [12.02, 9.98, 4.47], [0.4, 0.07, 7.2], [1.94, 6.3, 1.14], [7.22, 0.09, 5.95], [9.62, 0.91, 1.73], [11.75, 1.84, 4.59], [11.28, 13.41, 4.81], [13.05, 1.05, 0.46]]}}, "density": {"method": "The volume that VASP's r²SCAN+rVV10 gave after the learned potential's quench.", "known_error": "It was about 4% under the measured density in 32 chalcogenide glasses and films.", "g_per_cm3": 3.32}, "thermal_conductivity": {"method": "Calculated by the harmonic theory of Allen and Feldman, in r²SCAN+rVV10 without spin, by our plane-wave PAW DFT code. That relaxed the cell's atoms again at its volume, to 0.003 eV/Å, and found its force constants by perturbation theory, at 300 eV and Γ. They were interpolated to 4×4×4 wavevectors, with the long-ranged forces of the Born charges. A mode's diffusivity sums its couplings to the others by the heat flux, and we gave that sum's delta function a Gaussian's standard deviation of 0.53 meV, which is four spacings of the lower half of the modes. The modes have Bose–Einstein statistics, and the structure is frozen at every temperature. Anharmonicity, the long free paths of sound waves, any electrons' heat and a film's interfaces are left out.", "known_error": "It usually reads low, and it failed its check on changes. For about 35 chalcogenide glasses and films at room temperature, it gave a median of about 0.75 of the measured value, and 0.6 to 1.15 for eight in ten. Most bulk selenides read about 0.7, as did Ge₂Sb₂Te₅, the best-measured film, while one laboratory's films and two Te-rich glasses mostly read high. It followed the changes among bulk Ge–Ga–Se glasses, but among like tellurides it did worse than assuming none. Other temperatures are unchecked, and many such glasses soften or crystallise below 600 K.", "at_300_k_w_per_m_k": 0.146, "along_x_y_and_z_at_300_k_w_per_m_k": [0.136, 0.135, 0.166], "by_temperature_w_per_m_k": {"100 K": 0.121, "150 K": 0.133, "200 K": 0.139, "250 K": 0.143, "300 K": 0.146, "400 K": 0.148, "500 K": 0.15, "600 K": 0.15}}, "dielectric_response": {"method": "Perturbation theory in r²SCAN+rVV10 by our DFT code, on one shifted k-point, with the ions' part from the harmonic modes at Γ. One soft mode can dominate that part in a cell.", "known_error": "These weren't checked against measurements, and defect levels in a quenched cell's gap can inflate them. In 99 chalcogenide cells the electronic constant was a median 6% above that of a method in VASP, and the static one 9%.", "electronic_dielectric_constant": 5.77, "static_dielectric_constant": 7.71, "mean_born_charges_e": {"Ge": 2.61, "S": -1.1, "Te": 0.7}}, "run_times": ["r²SCAN+rVV10 relaxation, perturbation theory with a field and Allen–Feldman sums in our DFT code (100 atoms): 659 s on 16 vCPUs (AMD EPYC)."]}